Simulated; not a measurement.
{"formula": "Ca6Sn2Ge", "space_group": "P-62m", "property": "surface energy and work function", "of": {"face": "(1 0 -1 0)", "termination": "half a plane of Ca2Ge, with Ca at 1.77 Å beneath it as cut"}, "method": {"name": "r²SCAN on a slab", "program": "dft", "known_error": "In our r²SCAN tests, work functions were 0.2 eV too low on average and up to 0.7 (37 faces of 16 crystals), and five elements' mean surface energies within 21% of measurement; compounds' are untested."}, "notes": ["The surface stress is rough: in our test on one face of a metal, it went from 0.8 to 1.9 N/m with the mesh and the thickness.", "The cut leaves half of one plane on each side, and a face that ends in a whole plane can have very different values.", "The slab is bare and stoichiometric. A learned potential (PET-OMat) chose its cut and starting positions, from which r²SCAN relaxed it. A reconstruction may have been missed, and no other thickness was tried.", "The values leave out spin–orbit coupling."], "caution": "The crystal's structure or ground state is in some doubt; see the notes after the results.", "values": {"surface_energy_J_per_m2": 0.82, "work_function_eV": 2.58, "tensile_surface_stress_averaged_over_directions_N_per_m": 0.5, "outer_atoms_move_out_from_slab_middle_A": {"Ge": -0.42, "Ca": {"least": -0.39, "greatest": 0.09}}}, "structure": {"cell": {"a": 8.243, "c": 4.709}, "sites": [["Ca", "3f", 0.2473, 0, 0], ["Ca", "3g", 0.5864, 0, 0.5], ["Sn", "2c", "1/3", "2/3", 0], ["Ge", "1b", 0, 0, 0.5]], "relaxed_in": "r²SCAN", "starting_structure": "a calculated one from the Alexandria database", "slab": {"atoms": 36, "thickness_A": 14.3, "surface_cell": {"a": 4.71, "b": 16.49, "gamma": 90.0}}}, "ground_state": {"method": "r²SCAN", "program": "dft", "energy_above_hull_meV_per_atom": 34, "magnetic_order": "none"}, "notes_on_the_results": {"notes": ["The cut breaks 20.6 Ca–Ca (3.53 to 3.79 Å), 7.7 Ca–Ge (3.11 to 3.41 Å) and 7.7 Ca–Sn (3.16 to 3.42 Å) bonds per nm², for the two new faces together.", "Another cut of this face gives 0.79 J/m².", "The remaining notes are on the crystal's structure and ground state.", "In r²SCAN, a gap as narrow as this crystal's is often half the real one, or less."]}, "run_times": {"this_property": ["The learned potential PET-OMat, first guess at the structure, which DFT may not use (9 atoms): 11 s on 4 vCPUs (AMD EPYC).", "The learned potential PET-OMat, screening and relaxations of candidate slabs, 3 runs (at most 112 atoms): from 34 s (1 face) to 5.4 min (11 faces) on 16 vCPUs (AMD EPYC), summing to 6.7 min.", "r²SCAN relaxation in a fixed cell, 5 runs (cell with vacuum): from 34 s (27 atoms, 25 k-points, 5 steps) to 1.7 min (36 atoms, 24 k-points, 4 steps) on 16 vCPUs (Intel Xeon), summing to 5.9 min.", "r²SCAN single point, 6 runs: from 32 s (27 atoms, 49 k-points, cell with vacuum) to 3.0 min (36 atoms, 36 k-points, cell with vacuum) on 16 vCPUs (Intel Xeon), summing to 9.8 min.", "r²SCAN single point, 3 runs (9 atoms): from 69 s (686 k-points) to 3.9 min (840 k-points) on 4 vCPUs (Intel Xeon), summing to 8.5 min.", "r²SCAN single point with band energies (36 atoms, 36 k-points, bands at 14 k-points, cell with vacuum): 3.4 min on 16 vCPUs (Intel Xeon).", "Together these used 7.5 vCPU-hours.", "These runs were for 5 cuts of its faces together."]}}